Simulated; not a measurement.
{"formula": "TbHICl", "space_group": "R3m", "property": "band gap", "method": {"name": "HSE06, without phonons or spin–orbit coupling, but for the values that name the coupling", "program": "our DFT code"}, "notes": ["HSE06's band edges were sought on its k-mesh, at points where the ground state's bands lie at or near their edges, and where its own levels pointed to a narrower gap. So a place that symmetry doesn't fix is usually taken from those bands, and is only rough.", "Real 4f levels can lie within the gap, and absorb light below it.", "Coordinates of k are in the reciprocal axes of the conventional cell.", "The remaining notes are on the crystal's structure and ground state.", "Tb is calculated as trivalent, with its 4f electrons held in the core, so their moment and levels are left out. Its PAW file is pslibrary's, regenerated with an added f projector that was set by agreement with VASP.", "The ground state's values with spin–orbit coupling are our DFT code's without it, plus the changes that VASP finds in r²SCAN, since our DFT code can't add it with our PAW files that hold 4f electrons in the core."], "caution": "The crystal's structure or ground state is in some doubt; see the notes after the results.", "structure": {"cell": {"a": 3.874, "c": 21.3}, "sites": [["Tb", "3a", 0, 0, 0], ["H", "3a", 0, 0, 0.3356], ["I", "3a", 0, 0, 0.7681], ["Cl", "3a", 0, 0, 0.5874]], "relaxed_in": "r²SCAN+rVV10", "starting_structure": "a calculated one from the Alexandria database"}, "values": {"band_gap_eV": 4.28, "gap_type": "indirect", "valence_top_at": "near k = (0.01, 0.04, 1.5)", "conduction_bottom_at": "near k = (0.18, 0, 0)", "least_direct_gap_eV": 4.4, "least_direct_gap_at": "zone-boundary point k = (0, 0, 1.5)", "band_gap_with_spin_orbit_eV": 3.96, "least_direct_gap_with_spin_orbit_eV": 4.07}, "ground_state": {"method": "r²SCAN+rVV10", "program": "our DFT code", "energy_above_hull_meV_per_atom": 15, "band_gap_eV": 3.75, "band_gap_with_spin_orbit_eV": 3.43, "magnetic_order_without_4f_moments": "none"}, "notes_on_the_results": {"notes": ["The gap with spin–orbit coupling is HSE06's, less the 0.32 eV that the coupling takes from the gap in VASP's r²SCAN on this structure. That is only an estimate, and may be too wide, since VASP's band edges weren't searched for. The least direct gap with it is estimated in the same way. The coupling can't be added in our DFT code, since our PAW files with 4f electrons in the core are only scalar-relativistic.", "The remaining notes are on the crystal's structure and ground state.", "The ground state's band edges weren't searched for again with spin–orbit coupling, so its gap with that may be too wide."], "on_the_method": {"known_error": "In our tests on ten ionic halides to which it gave 4 to 6 eV, HSE06 was 1.1 to 2.6 eV narrower than the measured band gap."}}, "run_times": {"this_property": ["Our DFT code, HSE06 single point with band energies (4 atoms, 50 k-points, bands at 3 k-points): 16 s on 16 vCPUs (Intel Xeon)."]}}